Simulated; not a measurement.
{"fragment": "BBB", "formula": "B3", "face": "TaSi₂(10-12)", "about": "Part of a survey of atoms and small clusters of C, B, Si and P, some with N or O, which a precursor or co-reactant might leave in the thermal atomic layer deposition of TaSi2 on itself. The slab was cut from the crystal at rev-vdW-DF2's lattice (a = 4.800, c = 6.586 Å), and is 7.6 Å thick, with its lowest 52% of atoms held and Si outermost. In rev-vdW-DF2 it had the lowest surface energy of 24 endings of 6 low-index faces that aren't polar, each in its smallest cell, at chemical potentials midway between those of the film's equilibria with its two neighbouring solids. In rev-vdW-DF2's tests of this slab with Cl, CO and an adatom, a finer k-mesh than the energies' moved an energy of adsorption by up to 0.009 eV (0.6%), a wider cell (where the site was the same) by 0.01 eV (0.7%), and more held layers by 0.06 eV (3.8%), where the percentages are of those energies' mean size.", "method": "Plane-wave PAW DFT. rev-vdW-DF2 made the structures and vibrations, from starts that learned potentials proposed, and r²SCAN+rVV10, optB88-vdW and RPBE are single points on those structures. optB88-vdW is close kin to rev-vdW-DF2, so their agreement shows little, and RPBE has no dispersion, so it binds large fragments too weakly. A star marks what is adsorbed. Each fragment is alone in its cell on a clean face, where a film that grows is crowded and rough. Energies are electronic, with no zero-point energy unless they say so. The slab is Ta27Si60, with its lowest 45 atoms held, in a cell of 1.53 nm² by 22.5 Å, with a dipole correction. Its k-mesh is 2×2 shifted for structures and 3×3 shifted for energies, which are extrapolated from a Gaussian smearing of 0.2 eV. Each energy had a search for lower electronic states. rev-vdW-DF2's also tested for a magnet, and the other methods have spin only where it found one. Free molecules and solids were relaxed in rev-vdW-DF2 too, in cells and meshes of their own, and each method has one cutoff for them and the slab. Atoms count as bonded within 1.22 times the sum of their covalent radii plus 0.1 Å, and hollows of different stacking aren't told apart. Wavenumbers are with the slab held still, so by the reduced mass the stretch of a bond to one of its atoms is too low, by up to about half where that atom is much the lighter.", "search": "The learned potential PET-MAD relaxed 112 starts, which were made by docking it at random sites. It then tried 64 changes to the lowest. Another learned potential relaxed 144 more starts. DFT relaxed 5 of the proposed structures. Its state came from none of those searches' starts, but from a second search or a saddle's descent.", "known_errors": ["Against 9 binding energies of H, O and small molecules on Ru, Rh and Ir, derived from measurements, the mean absolute error was 0.33 eV (29% of the mean size) in rev-vdW-DF2, 0.49 (43%) in r²SCAN+rVV10, 0.33 (29%) in optB88-vdW and 0.29 (25%) in RPBE. In rev-vdW-DF2, all of them were too strong. RPBE's error is mostly that of NH₃ and two alkanes, which it binds too weakly or not at all. In rev-vdW-DF2, 7 differences between them of over 0.2 eV (0.61 on average) were 25% off, and 100% had the right sign. So rev-vdW-DF2 missed our pass mark (0.2 eV and 25%, with differences under 50% off and 85% right in sign). Trends between faces are barely tested. No measured case had a halogen, a precursor or a large ligand, or was on Mo or a compound.", "No measured case had B, Si, P, a bare cluster or a C–C scission, and the error in an energy of formation grows with each atom.", "A random 75 early fragments were searched again, about three times as hard and from another seed. In rev-vdW-DF2 that found a state over 0.1 eV lower (3% of a mean formation energy) in 6 of them, by at most 0.8 eV. The larger ones among them had had about 50 to 65 starts on PET-MAD, where later ones have 112."], "first_starts_that_became_something_else_on_PET-MAD": {"cyclo[BBB]*": 31}, "formation_energy_eV": {"reaction": "3 BH3(g) → BBB* + 4.5 H2(g)", "rev-vdW-DF2": -2.62, "r²SCAN+rVV10": -2.73, "optB88-vdW": -2.14, "RPBE": -1.97, "range": "0.76 eV, 32% of their mean size (0.59 eV without RPBE)", "signs": "agree"}, "formation_energy_per_atom_eV": {"rev-vdW-DF2": -0.87, "r²SCAN+rVV10": -0.91, "optB88-vdW": -0.71, "RPBE": -0.66}, "in_rev-vdW-DF2": {"bonded": "B to 3 Si and 2 Ta; B to 1 Si and 2 Ta; B to 2 Si and 2 Ta", "bonds_to_the_slab_Å": {"B1–Si(s)": [2.12, 2.13, 2.17], "B1–Ta(s)": [2.37, 2.61], "B2–Si(s)": [1.99], "B2–Ta(s)": [2.27, 2.36], "B3–Si(s)": [2.13, 2.15], "B3–Ta(s)": [2.34, 2.37]}, "own_bonds_Å": {"B1–B2": 1.73, "B2–B3": 1.66}, "bader_charge_e": -2.48, "bader_charges_e": {"B1": -0.83, "B2": -0.82, "B3": -0.83}, "work_function_eV": {"clean": 4.94, "with_it": 4.81}, "d_band_centre_of_the_bonded_atoms_when_clean_eV": 0.6, "largest_move_of_a_slab_atom_Å": 1.31, "wavenumbers_cm-1": "316 371 391 453 485 519 592 679 929", "poses_and_their_eV_above_it_on_the_structures_mesh": [["B to 3 Si and 2 Ta; B to 1 Si and 2 Ta; B to 2 Si and 2 Ta", 0.0], ["B to 3 Si and 3 Ta; B to 1 Si and 2 Ta; B to 2 Si and 2 Ta", 0.09], ["B to 2 Si and 2 Ta; B to 1 Si and 2 Ta; B to 2 Si and 1 Ta", 0.15], ["B to 3 Si and 2 Ta (×2); B to 2 Si and 1 Ta", 0.24], ["B to 1 Si and 2 Ta (×2); B to 3 Si and 2 Ta", 0.4]], "structure_Å": "B1 0.00 0.00 -0.45; B2 1.33 0.97 0.08; B3 1.99 2.49 -0.06; Si(s) -0.57 -0.38 -2.47; Ta(s) 0.22 2.08 -1.56; Ta(s) 0.05 -2.50 -1.20; Si(s) -2.00 0.82 -0.56; Si(s) 1.80 -0.96 0.12; Ta(s) 3.30 0.93 -1.21; Si(s) 1.23 4.42 -0.61; Si(s) 3.88 3.44 -0.34"}, "notes_on_the_results": {"doubts": ["It moves an atom of the slab by 1.31 Å, so it doesn't simply lie on the face as that was cut."]}, "run_times": ["a search for a fragment's poses with the learned potential PET-MAD (90 atoms): 650 s on 16 vCPUs (Intel Xeon).", "relaxations with a learned potential, and not DFT (90 atoms): 16 s on one shared H100.", "rev-vdW-DF2 relaxation of a slab, 6 runs (87 to 90 atoms): 36 to 283 s each on 16 vCPUs (AMD EPYC, Intel Xeon).", "rev-vdW-DF2 single point on a slab, with a search for lower electronic states, 4 runs (87 to 90 atoms): 24 to 400 s each on 16 vCPUs (AMD EPYC, Intel Xeon).", "r²SCAN+rVV10 single point on a slab, with a search for lower electronic states, 2 runs (87 to 90 atoms): 109 to 241 s each on 16 vCPUs (AMD EPYC, Intel Xeon).", "optB88-vdW single point on a slab, with a search for lower electronic states, 2 runs (87 to 90 atoms): 45 to 207 s each on 16 vCPUs (AMD EPYC, Intel Xeon).", "RPBE single point on a slab, with a search for lower electronic states, 2 runs (87 to 90 atoms): 39 to 74 s each on 16 vCPUs (AMD EPYC, Intel Xeon).", "rev-vdW-DF2 force constants of an adsorbate by finite differences in the DFT code (90 atoms): 392 s on 16 vCPUs (AMD EPYC)."]}